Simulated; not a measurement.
{"formula": "SnBSe3", "space_group": "P1", "property": "large polarons", "method": {"name": "r²SCAN+rVV10, by Fröhlich's model and Feynman's solution of it, from the band masses, the Born charges and the vibrations at Γ, with the response to a field in r²SCAN", "program": "dft", "known_error": "In our tests on six simple semiconductors and halides, the electrons' coupling lay within 20% of the value that follows from measurements in five (listed by Devreese, arXiv:cond-mat/0004497) and was half of it in CuCl (whose measured phonon we took from memory), and holes, edges of d or f bands and compounds of Pb, Bi or Po weren't tested."}, "notes": ["Spin–orbit coupling is left out. Where an edge is made of the levels of Sn or Se, other than s levels, it can change that carrier's mass severalfold, and the other values change with the mass.", "Masses are in electron masses, at the polar phonons' energy from each band edge, and α is the Fröhlich coupling. The model leaves out short-range forces, which can trap a carrier whatever its α.", "Here k is in the reciprocal vectors of the cell that is given."], "caution": "Some of these results are doubtful; see the notes after them.", "values": {"electron_frohlich_coupling": 1.71, "electron_polaron_binding_meV": 25, "electron_polaron_mass_m_e": 0.91, "hole_frohlich_coupling": 1.85, "hole_polaron_binding_meV": 28, "hole_polaron_mass_m_e": 0.87, "mean_longitudinal_polar_phonon_meV": 15}, "structure": {"cell": {"a": 6.45, "b": 6.725, "c": 6.816, "alpha": 97.11, "beta": 115.79, "gamma": 105.38}, "sites": [["Sn", "1a", 0, 0, 0], ["Sn", "1a", 0.4693, 0.5742, 0.3275], ["B", "1a", 0.3356, 0.3229, 0.8059], ["B", "1a", 0.8563, 0.3913, 0.7719], ["Se", "1a", 0.0042, 0.6631, 0.6865], ["Se", "1a", 0.4182, 0.654, 0.8976], ["Se", "1a", 0.4679, 0.2164, 0.0933], ["Se", "1a", 0.4722, 0.2446, 0.5972], ["Se", "1a", 0.9563, 0.1648, 0.6336], ["Se", "1a", 0.9803, 0.4548, 0.1128]], "relaxed_in": "r²SCAN+rVV10", "starting_structure": "a calculated one from the Alexandria database"}, "ground_state": {"method": "r²SCAN+rVV10", "program": "dft", "energy_above_hull_meV_per_atom": 121, "magnetic_order": "none"}, "notes_on_the_results": {"notes": ["ε∞ is 9.37 and ε₀ is 18.4, and 1/ε∞ − 1/ε₀, as a mean over directions, is 0.0535. The longitudinal polar modes that screen most lie between 7 and 27 meV. One mean stands for them only roughly.", "Electrons, at a point near k = (0.47, 0.17, −0.1): the conductivity mass is 0.62, and α uses ⟨√m⟩² = 0.84. Summed over the polar modes, α is 1.71, and with a mean phonon of 15 meV the length √(ħ/2mω) is 17.7 Å. The polaron is bound by 25.4 meV, and its mass is 0.91. With the band's anisotropy, the coupling adds to the polaron's mass, to first order, as α = 2.09 would in a round band. By direction and band, the masses run from about 0.26 to 2.7 or more, so one mass stands for them only roughly.", "Holes, at the zone-boundary point k = (0, 0.5, 0): the conductivity mass is 0.52, and α uses ⟨√m⟩² = 0.93. Summed over the polar modes, α is 1.85, and with a mean phonon of 15 meV the length √(ħ/2mω) is 16.7 Å. The polaron is bound by 27.9 meV, and its mass is 0.87. With the band's anisotropy, the coupling adds to the polaron's mass, to first order, as α = 2.71 would in a round band. By direction and band, the masses run from about 0.19 to 7.1 or more, so one mass stands for them only roughly. Another valley at Γ, 0.08 eV further from the gap, is left out.", "Each band within 0.12 eV of an edge is calculated out to 0.4 Å⁻¹ from it, and interpolated smoothly between the calculated directions. The conductivity mass is from the carriers' mean squared speed in those bands, by Boltzmann's weights. Their kT is set to two fifths of the phonons' energy, so that a parabolic band's current would be carried at that energy.", "For the coupling and the range of masses, a band is taken as a parabola in each direction, which understates α and the polaron's mass where it flattens further out. Where it doesn't reach the phonons' energy, the parabola is fitted where it comes nearest to that, and is rough. In the coupling, a split-off band counts by its Boltzmann factor at 300 K, or is left out if it's over 0.04 eV away and flat in some direction. A polaron's mass is the conductivity mass times the factor that Feynman's whole solution gives for the ellipsoid that best fits its band.", "With so narrow a calculated gap, ε∞ and a light band's mass can be far off, and the polarons' values with them.", "The remaining notes are on the crystal's structure and ground state.", "At its size, the gap in r²SCAN+rVV10 is typically 20 to 40% too narrow, by our tests, and can be under half the real one."]}, "run_times": {"this_property": ["r²SCAN+rVV10 finite-difference Γ-point phonons with their ground state (10 atoms, 100 k-points): 9.6 min on 16 vCPUs (Intel Xeon).", "r²SCAN DFPT permittivity and Born charges with their ground state (10 atoms, 100 k-points, further k-points of its own for the field's response): 2.0 min on 16 vCPUs (Intel Xeon).", "r²SCAN+rVV10 single point with band energies, 8 runs (10 atoms, 100 k-points): from 11 s (bands at 7 k-points) to 37 s (bands at 393 k-points) on 16 vCPUs (Intel Xeon), summing to 2.5 min.", "Together these used 3.8 vCPU-hours."]}}